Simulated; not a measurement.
{"property": "capture of carriers at a defect's level", "host": "crystalline InGaZnO₄, with Ga and Zn ordered in rows", "formula": "InGaZnO4", "space_group": "P2/m", "defect": "Si on a site of Ga next to a vacancy of O", "symbol": "Si_Ga–v_O", "level": "(+2/+1)", "lies_on": "site 2 of O's 4 kinds (1 Ga and 3 In at a mean 2.15 Å in the crystal)", "method": "Every value is calculated by DFT, and not measured, in our plane-wave PAW DFT code. Each is under its method's name: the screened hybrid HSE06; DD-r²SCAN, which is r²SCAN with a share of 1/ε∞ = 0.247 of unscreened exact exchange; the middle-range hybrid HISS; or plain r²SCAN, whose gap is too narrow. The cell has 168 sites, on r²SCAN's lattice, with one mean-value k-point and smooth cutoffs centred on 510 eV (HSE06 and HISS) and 540 eV (DD-r²SCAN and r²SCAN). Each charge's start came from a search of many sites, shapes and spins in r²SCAN and HSE06, on an earlier build. HSE06 relaxed those starts. To find two states that a downhill path joins, one charge's structure is then given the other charge and relaxed. Each method relaxed both states at those spins, and followed each along the line through the minima, with closed shells kept unpolarised. Lower electronic states were searched for at both minima's structures, and not at the other points. The points take a looser SCF tolerance than the default, which moved a test's energy by under 0.2 meV. Where the carrier leaves its orbital on the defect, the difference of the two curves is extended as a straight line. Levels have Kumagai and Oba's correction (Phys. Rev. B 89, 195205), and count from that method's own band edges. The ions beyond the cell are added, as a second vibration that a point charge displaces, to the relaxation energies, Huang–Rhys factors, light, barriers and cross-sections. Cross-sections follow Alkauskas, Yan and Van de Walle (Phys. Rev. B 90, 075202), on each method's anharmonic curves. All take HSE06's electron–phonon coupling with the bands within 26 meV of the edge, uncorrected for the cell's charge, and a point charge's Sommerfeld factor at HSE06's harmonic mean mass. That analysis is by our own code. There is no spin–orbit coupling, dispersion term, vibrational entropy or narrowing of the gap by vibrations.", "lab_check": {"result": "This kind missed most of the marks that were set before it was compared with measurements. Only its levels passed. The figures are HSE06's, mostly for Si, Ge and GaN, and no gate oxide or silicon nitride was checked.", "levels": "Passed in HSE06 and DD-r²SCAN, and missed in the other two. 55 of 57 were found, and missed by 0.13 eV on average (10% of the gap), and by up to 0.67. DD-r²SCAN's missed by 0.13, HISS's by 0.18 and r²SCAN's by 0.28. Differences within a host missed by 0.14 eV, which is 90% of their mean size, though those over 0.2 eV had the right sign in 93% of pairs. The only three in oxides (Ga₂O₃ and ZnO) were all about 0.4 eV too shallow (34 to 71% of their depth). HSE06's gaps of GaN and AlN are 8% too narrow, and the other hybrids' 5 to 16% too wide. Oxides' gaps may be further off.", "relaxation_energies": "Missed. 20 were too large by 0.17 eV on average (53% of the measured mean), as an offset and not a factor, and the other hybrids' were larger still. In GaN about 0.07 eV of that comes from how the measured ones are defined. Changes within a host were good to 28%, and those over 0.1 eV had the right sign in 96% of pairs. Ten phonon energies were 37% too low, largely as they leave out the ions beyond the cell.", "light": "Missed. All 16 energies were too low, by 0.45 eV on average (17%; DD-r²SCAN's missed by 12% and HISS's by 11%) and by up to 1.3 in ZnO, though changes over 0.2 eV within a host all had the right sign. Ten widths in GaN were within 11% on average, but their order was unreliable.", "cross_sections": "Missed badly. 30 of 44 got a value. The 16 that release under three times their relaxation energy were off by a median factor of 10, and by up to 10⁵. The other 14 were off by a median factor of about 6,000, and by up to 10¹⁰ or more, nearly all too low, as were all 7 at attractive centres.", "barriers": "Missed. The cross-sections' own had a value for only 11, which missed by 0.02 eV on average, or as much as their size. Of the 16 classical barriers on the curves, 8 were under 0.1 eV, and the rest were 0.12 to 2.3 eV. So a high barrier or a small cross-section here doesn't show that the real capture is slow."}, "known_error": "A random sample, of 69 levels of 25 defects, was repeated in HSE06 in a cell about twice as large, at one k-point. In gaps over 2 eV the levels moved by 0.3% of the gap on average, the relaxation energies by 1.5% of their mean and the barriers by 5% of theirs. In narrower gaps those were 1.3%, 7% and 27%, the last mostly in a few cases. Cross-sections typically moved under twofold, but at worst by over 10⁵ (in Ge). By the later, fuller set of those repeats, about one in nine distances between the minima, and one in seven Huang–Rhys factors, moved by 10% or more. Searching 26 crossings in all coordinates changed their barriers by about 20% of their mean, and lowered 5 by over 0.1 eV. In a small cell, VASP's HSE06 repeated 172 sums of the two relaxation energies to 0.3% of their mean in the wider gaps, and to 0.5% in the narrower. In one more it ended in another electronic state, and was 55% higher. A barrier that rests on an extended curve is rough. Searching 61 defects again, with three times the random moves, found a lower state at 7 of their 183 stable charges (4%).", "definitions": "Q is the mass-weighted distance along the straight line from the higher charge's minimum (x = 0) to the lower's (x = 1). A charge's relaxation energy is its energy at the other's structure above its own minimum. Its phonon energy is from the cell's curvature along Q about that minimum, and its Huang–Rhys factor counts the phonons in its relaxation. A barrier on the curves is the least classical energy at which the two states meet, with the carrier at its band's edge. Tunnelling or a crossing off the line can make a real activation energy far lower, and a repulsive centre's field adds to it. Marcus's is (released − λ)²/4λ, for the mean relaxation energy λ, where the two are within twofold. A capture is inverted if it releases more than the final charge's relaxation energy. Light's energies are vertical ones, between the level and that band's edge. They're given where they lie in the gap and both charges keep the carrier on the defect, and don't show that it glows. A width is at half height, for a Gaussian. It takes one vibration along the line for all those in the cell, and so is narrower than they would give wherever soft and stiff ones both take part. A cross-section is for direct capture by many phonons alone, into one final structure, and is the coefficient over √(3kT/m), with the density-of-states mass. It leaves out capture through excited or hydrogen-like states, other vibrations, Auger capture and light, so a real one can be far larger. The carrier is taken to be in its band, though many oxides trap holes by themselves. A host's atom between the sites, with an empty site beside it, has sometimes just swung aside by about 1 Å, with its bonds whole. A small v is a vacancy.", "notes_with_values_in_HSE06_unless_they_name_another_method": ["Some of these results are doubtful; see the notes after them."], "band_gap_eV": {"HSE06": 3.02, "DD-r²SCAN": 4.08, "HISS": 4.04, "r²SCAN": 1.79}, "level_above_valence_band_eV": {"HSE06": 2.67, "DD-r²SCAN": 3.32, "HISS": 3.34, "r²SCAN": 1.69}, "distance_between_the_minima_u½Å": {"HSE06": 3.83, "DD-r²SCAN": 3.73, "HISS": 3.99, "r²SCAN": 3.54}, "longest_move_of_an_atom_Å": {"HSE06": 0.21, "DD-r²SCAN": 0.2, "HISS": 0.22, "r²SCAN": 0.19}, "part_of_each_relaxation_energy_from_ions_beyond_the_cell_eV": 0.26, "states": [{"charge": 2, "net_spin_μB": 1, "structure_in_HSE06": "One Si lies 0.42 Å from a 5-fold site of Ga, with 4 O at 1.61 to 1.70 Å. A 4-fold site of O is empty, 2.36 Å from the Si.", "relaxation_energy_eV": {"HSE06": 0.95, "DD-r²SCAN": 1.04, "HISS": 1.16, "r²SCAN": 0.77}, "phonon_energy_meV": {"HSE06": 17, "DD-r²SCAN": 20, "HISS": 20, "r²SCAN": 15}, "Huang_Rhys_factor": {"HSE06": 44.0, "DD-r²SCAN": 43.0, "HISS": 48.0, "r²SCAN": 37.0}}, {"charge": 1, "net_spin_μB": 0, "structure_in_HSE06": "One Si lies 0.43 Å from a 5-fold site of Ga, with 4 O at 1.61 to 1.70 Å. A 4-fold site of O is empty, 2.37 Å from the Si.", "relaxation_is_a_rough_one_from_an_extended_curve_in": "HSE06 and r²SCAN", "relaxation_energy_eV": {"HSE06": 0.66, "DD-r²SCAN": 0.73, "HISS": 0.83, "r²SCAN": 0.5}, "phonon_energy_meV": {"HSE06": 19, "DD-r²SCAN": 21, "HISS": 21, "r²SCAN": 17}, "Huang_Rhys_factor": {"HSE06": 25.0, "DD-r²SCAN": 26.0, "HISS": 31.0, "r²SCAN": 18.0}}], "electron_capture": {"reaction": "Si_Ga–v_O(+2) + e⁻ → Si_Ga–v_O(+1)", "centre": "attractive", "energy_released_eV": {"HSE06": 0.35, "DD-r²SCAN": 0.76, "HISS": 0.7, "r²SCAN": 0.1}, "barrier_rests_on_an_extended_curve_in": "HSE06 and DD-r²SCAN", "barrier_on_the_curves_eV": {"HSE06": 0.05, "DD-r²SCAN": 0.0, "HISS": 0.01}, "Marcus's_barrier_eV": {"HSE06": 0.07, "DD-r²SCAN": 0.0, "HISS": 0.02, "r²SCAN": 0.11}, "absorbed_light_that_frees_the_carrier_eV": {"HSE06": 1.3, "DD-r²SCAN": 1.8, "HISS": 1.86, "r²SCAN": 0.87}, "doubts_on_the_cross_section": "A value over 1.7e-13 cm² passes what s-wave scattering allows at 300 K, so it only shows that the capture is very fast.", "direct_multiphonon_cross_section_at_300_K_cm²": {"HSE06": 1.9e-12, "DD-r²SCAN": 1.2e-11, "HISS": 9.3e-12, "r²SCAN": 1.9e-13}, "its_range_among_the_hybrids_in_decades": 0.8, "in_HSE06": {"coupling_eV_per_u½Å": 0.18, "coupling_taken_at": "Si_Ga–v_O(+1)", "Sommerfeld_factor_at_300_K": 14.0, "coefficient_at_300_K_cm³_per_s": 4.4e-05, "cross_section_cm²": {"150 K": 2.7e-12, "450 K": 1.5e-12}, "its_activation_energy_near_300_K_eV": -0.01}}, "hole_capture": {"reaction": "Si_Ga–v_O(+1) + h⁺ → Si_Ga–v_O(+2)", "centre": "repulsive", "energy_released_eV": {"HSE06": 2.67, "DD-r²SCAN": 3.32, "HISS": 3.34, "r²SCAN": 1.69}, "Marcus's_barrier_eV": {"HSE06": 1.08, "DD-r²SCAN": 1.68, "HISS": 1.38, "r²SCAN": 0.44}, "emitted_light_eV": {"HSE06": 1.72, "DD-r²SCAN": 2.28, "HISS": 2.19, "r²SCAN": 0.92}, "its_width_at_0_K_eV": {"HSE06": 0.44, "DD-r²SCAN": 0.46, "HISS": 0.47, "r²SCAN": 0.42}, "absorbed_light_that_frees_the_carrier_eV": {"DD-r²SCAN": 4.05}, "doubts_on_the_cross_section": "The coupling along the line is very weak, as it is where symmetry forbids it, so other vibrations, or a band just past the edge, may carry the capture.", "direct_multiphonon_cross_section_at_300_K_cm²": {"HSE06": "under 1e-24", "DD-r²SCAN": "under 1e-24", "HISS": "under 1e-24", "r²SCAN": 7.7e-24}, "in_HSE06": {"coupling_eV_per_u½Å": 0.001, "coupling_taken_at": "Si_Ga–v_O(+1)", "Sommerfeld_factor_at_300_K": 0.00055}}, "agreement_between_methods": {"the_level_lies": {"in the gap's upper half": "HSE06, DD-r²SCAN, HISS and r²SCAN"}, "the_lower_barrier_on_the_curves_is": {"the electron's": "HSE06, DD-r²SCAN, HISS and r²SCAN"}, "the_electron's_capture_is": {"not inverted": "HSE06, HISS and r²SCAN", "inverted": "DD-r²SCAN"}, "the_hole's_capture_is": {"inverted": "HSE06, DD-r²SCAN, HISS and r²SCAN"}, "range_of_λ_among_the_hybrids_as_percent_of_its_mean": 21}, "atoms_in_HSE06": {"orbital_that_takes_the_carrier": "By Löwdin's projections at x = 0.5 and one k-point, which can make like atoms differ, it has 16% on In1 (mostly p), 15% on In2 (mostly p), 8% on In3 (mostly p), 6% on O7 (mostly p), 6% on O6 (mostly p) and 6% on O5 (mostly p), and 10% on the half of the atoms that is furthest from the defect.", "bonds_and_near_distances_that_change_most_Å_from_+2_to_+1": ["In2–In1 3.331 → 3.022", "In3–In2 3.444 → 3.221", "In3–In1 3.432 → 3.219", "In1–O8 2.155 → 2.270", "O9–In2 2.153 → 2.268", "Ga1–O11 2.145 → 2.236", "Zn1–O10 2.383 → 2.297", "Ga2–O12 2.126 → 2.201", "In2–O7 2.191 → 2.265"], "shortest_distances_between_a_vacancy's_neighbours_Å": ["In–In 3.33 → 3.02 (3.30 in the perfect crystal)", "In–In 3.43 → 3.22 (3.32 in the perfect crystal)", "In–In 3.44 → 3.22 (3.32 in the perfect crystal)", "In–Si 4.07 → 3.90 (3.61 in the perfect crystal)", "In–Si 4.10 → 3.91 (3.61 in the perfect crystal)", "In–Si 4.12 → 4.06 (3.63 in the perfect crystal)"], "columns": "atom | place at x = 0, in Å from the defect's middle | move to x = 1, in Å | moments at x = 0 and 1, in μB | Bader charges likewise", "nearest_atoms": ["Si1 | 0.02 0.01 -1.18 | 0.00 0.00 -0.01 | 0.03 0.00 | 3.28 3.28", "O1 | 1.35 0.78 -0.71 | 0.01 0.00 -0.04 | 0.01 0.00 | -1.56 -1.56", "O2 | -1.37 0.81 -0.83 | -0.01 0.00 -0.03 | 0.01 0.00 | -1.55 -1.55", "O3 | 0.02 -1.59 -0.82 | 0.00 -0.01 -0.03 | 0.01 0.00 | -1.55 -1.55", "O4 | 0.07 0.04 -2.88 | 0.00 0.00 -0.01 | 0.00 0.00 | -1.50 -1.50", "In1 | -1.70 0.93 2.40 | 0.14 -0.10 -0.11 | 0.17 0.00 | 1.75 1.51", "In2 | -0.04 -1.95 2.41 | -0.01 0.17 -0.12 | 0.16 0.00 | 1.76 1.51", "In3 | 1.73 1.00 2.43 | -0.08 -0.05 -0.02 | 0.10 0.00 | 1.85 1.78", "O5 | 1.61 -0.95 3.31 | 0.07 -0.03 0.07 | 0.06 0.00 | -1.29 -1.30", "O6 | -0.01 1.87 3.31 | 0.01 0.07 0.07 | 0.06 0.00 | -1.29 -1.30", "O7 | -1.71 -0.99 3.45 | -0.09 -0.05 0.08 | 0.06 0.00 | -1.31 -1.33", "O8 | -3.33 1.90 3.43 | 0.07 -0.04 -0.03 | 0.00 0.00 | -1.33 -1.33", "O9 | -0.02 -3.85 3.44 | 0.00 0.09 -0.04 | 0.00 0.00 | -1.33 -1.33", "O10 | -0.06 -1.95 5.54 | 0.00 0.01 0.07 | 0.00 0.00 | -1.34 -1.34", "Ga1 | -3.33 1.89 5.37 | 0.02 -0.02 -0.05 | 0.00 0.00 | 1.99 1.98", "Ga2 | -0.03 -3.84 5.39 | 0.00 0.03 -0.05 | 0.00 0.00 | 2.00 1.99", "Zn1 | 0.02 -1.91 7.92 | 0.00 -0.01 -0.01 | 0.00 0.00 | 1.36 1.36", "O11 | -3.35 1.87 7.52 | -0.01 0.00 0.04 | 0.00 0.00 | -1.34 -1.34", "O12 | -0.05 -3.85 7.52 | 0.00 -0.01 0.03 | 0.00 0.00 | -1.33 -1.33"]}, "curves_in_HSE06": {"columns": "x | Q in u½Å | the cell's energy in eV above its own minimum, of Si_Ga–v_O(+2) | of Si_Ga–v_O(+1). Brackets mark a point that the curve leaves out, as one charge's electrons are changing their state there or before it, and a dash one that wasn't obtained.", "points": ["-2.36 | -9.04 | 2.620 | –", "-1.98 | -7.59 | 1.615 | –", "-1.32 | -5.05 | 0.556 | (1.109)", "-0.48 | -1.84 | 0.093 | (0.565)", "0.00 | 0.00 | 0.000 | (0.355)", "0.25 | 0.96 | 0.036 | 0.237", "0.50 | 1.92 | 0.156 | 0.123", "0.75 | 2.87 | 0.373 | 0.035", "1.00 | 3.83 | 0.693 | 0.000", "1.51 | 5.80 | 1.692 | 0.199", "1.87 | 7.17 | 2.665 | 0.626", "2.26 | 8.67 | 3.980 | 1.420", "2.66 | 10.18 | (5.492) | 2.622"]}, "host_crystal": {"primitive_cell_Å": ["6.6346 0.0248 0.0275", "-1.6479 2.8543 0.0000", "1.6985 0.9806 8.6074"], "supercell_matrix": [[-2, -3, 1], [0, 3, -1], [-1, -3, -1]], "nearest_image_Å": 13.2, "means_over_directions_in_r²SCAN": {"optical_permittivity": 4.05, "static_permittivity": 11.9, "mean_longitudinal_optical_phonon_meV": 70}, "masses_of_one_band_and_valley_in_HSE06": {"electron": {"density_of_states": 0.25, "harmonic_mean": 0.25}, "hole": {"density_of_states": 2.1, "harmonic_mean": 1.7}}}, "notes_on_the_results": {"notes_with_values_in_HSE06_unless_they_name_another_method": ["Si_Ga–v_O(+2) is never the lowest charge (a negative U), by at least 0.43 eV: +3 and +1 are equal at 2.28 eV from the valence band's edge, though their lowest states and its own aren't all on one kind of site.", "This Si_Ga–v_O(+1) lies 0.82 eV above the lowest that was found at that charge, which lies on site 1 of O's 4 kinds (2 Ga and 2 Zn at a mean 1.99 Å in the crystal). The level between the two charges' lowest states, which needs a change of site, is at 1.85 eV from the valence band's edge.", "In the search for starts this pair at +2 lay above its separated parts at every Fermi level, so there it isn't bound, and would last only while they can't move."]}, "run_times": ["HSE06 relaxation and search for lower electronic states in our DFT code, 4 runs (167 atoms): 21 to 29 s each on one H200.", "HSE06 in our DFT code: both charges' relaxations, the points of both curves, and the searches for lower electronic states (167 atoms): 194 s on one H200.", "HSE06 relaxation of the perfect supercell, and band edges in the primitive cell, in our DFT code (168 atoms): 20 s on one H200.", "HSE06 electron–phonon couplings with the band edges in our DFT code (167 atoms): 144 s on one H200.", "DD-r²SCAN in our DFT code: both charges' relaxations, the points of both curves, and the searches for lower electronic states (167 atoms): 230 s on one H200.", "DD-r²SCAN relaxation of the perfect supercell, and band edges in the primitive cell, in our DFT code (168 atoms): 27 s on one H200.", "HISS in our DFT code: both charges' relaxations, the points of both curves, and the searches for lower electronic states (167 atoms): 241 s on one H200.", "HISS relaxation of the perfect supercell, and band edges in the primitive cell, in our DFT code (168 atoms): 41 s on one H200.", "r²SCAN in our DFT code: both charges' relaxations, the points of both curves, and the searches for lower electronic states (167 atoms): 1,133 s on 32 vCPUs (Intel Xeon).", "r²SCAN relaxation of the perfect supercell, and band edges in the primitive cell, in our DFT code (168 atoms): 18 s on 32 vCPUs (AMD EPYC)."]}